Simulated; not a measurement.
{"formula": "As2S3", "space_group": "P-1", "property": "point defect", "of": {"defect": "S on As's site", "site": ["As", "2i", 0.1881, 0.8271, 0.1626]}, "method": {"name": "DD-RSH-CAM supercell at one k-point, with the atoms held where r²SCAN+rVV10 left them after a search in PBEsol, and corrected for its size", "program": "VASP 6.6.1, with our DFT code for the band gap and the permittivities, and pydefect 0.10.1 for the correction", "known_error": "This sort of defect wasn't checked systematically, but donors' levels deeper than 0.1 eV were 0.4 eV from measured ones on average, and anion vacancies' 0.2 eV."}, "notes": ["Charges from +1 to −1 were calculated, in a supercell of 60 atoms whose images lie 10.5 Å apart. There, at one mean-value k-point, away from Γ, VASP relaxed twelve defect structures with PBEsol, and then, with r²SCAN+rVV10, the best at each charge that the defect held. A relaxation stops, often at its first step in the second functional, once it is predicted to gain under 4 meV more in the first or 8 meV in the second, and that gain is counted. One that runs out of steps may have up to 50 meV left. The size correction (after Kumagai and Oba) uses a static permittivity of 5.6 to 9.5 by axis. Of three sites it is on the one that is lowest at a charge of +1, by 0.00 and 0.01 eV in PBEsol. Its other charges were started only there, and on another site its levels may differ. Of the four sites that As has, only three were calculated.", "VASP then ran DD-RSH-CAM on four of the defect's structures and on the perfect cell, with the atoms held. Those are the states that were stable in r²SCAN or might become so, and the hybrid hasn't tested any other charge. The valence-band top is the perfect cell's highest level, moved by r²SCAN's step from its k-point to the true top, and the gap of 3.0 eV is DD-RSH-CAM's by our DFT code. DD-RSH-CAM's share of exact exchange falls from 100% at short range to 16% at long range, which is the inverse of the crystal's electronic permittivity, and is half way between at 0.4 Å.", "Only the nearest neighbours are listed, so longer bonds may be left out.", "The remaining notes are on the crystal's structure and ground state.", "A real form can lie above another if it is made at high pressure or temperature. DFT can also misrank two forms, as r²SCAN puts rutile above anatase, and hcp Co above bcc.", "The gap in r²SCAN+rVV10 is typically 20 to 30% too narrow, by our tests."], "caution": "Some of these results are doubtful; see the notes after them.", "values": {"host_band_gap_eV": 3.03, "stable_charges": [1, -1], "further_charges_may_be_stable": true, "transition_levels": [{"charges": "+1/-1", "above_valence_band_eV": 1.34, "below_conduction_band_eV": 1.7}]}, "structure": {"cell": {"a": 5.759, "b": 8.807, "c": 10.266, "alpha": 77.9, "beta": 76.19, "gamma": 89.85}, "sites": [["As", "2i", 0.0648, 0.1369, 0.3318], ["As", "2i", 0.1881, 0.8271, 0.1626], ["As", "2i", 0.3766, 0.6764, 0.8339], ["As", "2i", 0.3911, 0.3616, 0.6723], ["S", "2i", 0.0543, 0.2759, 0.6262], ["S", "2i", 0.0985, 0.0804, 0.1213], ["S", "2i", 0.2475, 0.4236, 0.881], ["S", "2i", 0.2427, 0.3802, 0.2523], ["S", "2i", 0.311, 0.7761, 0.6228], ["S", "2i", 0.4986, 0.1182, 0.7556]], "relaxed_in": "r²SCAN+rVV10", "starting_structure": "a measured one from the Crystallography Open Database"}, "ground_state": {"method": "r²SCAN+rVV10", "program": "our DFT code", "energy_above_hull_meV_per_atom": 6, "magnetic_order": "none"}, "notes_on_the_results": {"notes": ["As the Fermi level rises through the gap, the defect's charge goes from +1 to −1. (+1/−1) lies 1.34 eV above the valence-band top and 1.70 eV below the conduction-band bottom. It takes more than one electron at once, but there the charge 0 lies 0.03 eV higher, so near that a negative U isn't shown.", "Counting from the valence-band top, the study from r²SCAN+rVV10's energies, in HSE06's gap of 2.6 eV, has (+1/0) unsettled at 0.95 eV; (0/−1) at 1.18 eV. That puts (0/−1) 1.46 eV below HSE06's conduction-band bottom. That study's energy at a charge of 0 isn't plain r²SCAN's, whose self-interaction tends to spread a carrier. The trapped hole's energy is taken from its orbital, as calculated in the same structure without that carrier.", "At a charge of +1, it has 3 S at 2.05 to 2.10 Å, where As had 3 S at 2.26 to 2.28 Å, and lies 0.3 Å off the site. At a charge of −1, it has 2 S at 2.04 Å, where As had 3 S at 2.26 to 2.28 Å (of which 1 S is now 3.33 Å away), and lies 0.7 Å off the site, and one As atom has moved 1.2 Å towards the defect's site.", "At a charge of +1, DD-RSH-CAM leaves a force of 0.8 eV/Å, net of any in the perfect cell, on an atom, so that state might gain up to some tenths of an eV by relaxing. With self-interaction taken out, the study in r²SCAN traps a hole 1.18 eV from the valence-band top, at a charge of 0. Methods can differ by half an eV or more on such a carrier, even on one structure.", "At a charge of +1 at least one starting structure didn't settle, or rearranged the whole cell, and is left out.", "The remaining notes are on the crystal's structure and ground state.", "The crystal lies 6 meV per atom above another structure of this formula, a measured one (COD 9008211) in space group P2_1/c."]}, "run_times": {"this_property": ["Our DFT code, r²SCAN DFPT permittivity and Born charges with their ground state (20 atoms, 36 k-points, further k-points of its own for the field's response): 44 s on 16 vCPUs (AMD EPYC).", "Our DFT code, RPA@r²SCAN dielectric matrix at one q-point with its ground state (20 atoms, 2 k-points, 2,060 empty bands, 150 eV screening cutoff): 2.1 min on 16 vCPUs (AMD EPYC).", "Our DFT code, DD-RSH-CAM single point (20 atoms, 24 k-points): 2.8 min on 32 vCPUs (AMD EPYC).", "Our DFT code, DD-RSH-CAM's screened stand-in single point with band energies (20 atoms, 24 k-points, bands at 4 k-points): 3.7 min on 32 vCPUs (AMD EPYC).", "Our DFT code, r²SCAN single point (20 atoms, 24 k-points): 14 s on 4 vCPUs (AMD EPYC).", "Our DFT code, r²SCAN single point (20 atoms, 84 k-points): 11 s on 16 vCPUs (AMD EPYC).", "Our DFT code, r²SCAN single point with band energies, 4 runs (20 atoms): from 8 s (24 k-points, bands at 30 k-points) to 17 s (24 k-points, bands at 85 k-points) on 16 vCPUs (AMD EPYC), summing to 44 s.", "Our DFT code, HSE06 single point with band energies (20 atoms, 24 k-points, bands at 3 k-points): 2.2 min on 32 vCPUs (AMD EPYC).", "Our DFT code, r²SCAN DFPT Γ-point phonons, permittivity and Born charges with their ground state (20 atoms, 36 k-points, further k-points of its own for the field's response): 1.7 min on 16 vCPUs (AMD EPYC).", "pydefect, finite-size charge corrections, 21 runs: 2 to 3 s each on 4 vCPUs, summing to 48 s.", "Its runs, timed or not, include those on the perfect crystal, and the semilocal search for the defect's structures."]}}